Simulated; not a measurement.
{"formula": "KVF3", "space_group": "Pm-3m", "property": "relaxed structure and formation energy", "method": {"name": "r²SCAN+U (U = 1 eV on V)", "program": "dft", "known_error": "On oxides and halides with a U in our tests, it missed measured formation enthalpies by 0.03 eV per atom and volumes by 1% on average. Its competing phases and elements may have used any of our builds. Put on one zero, their energies agreed within 0.13 meV per atom in nine of ten, but about one magnetic run in fifty ended in another state."}, "notes": ["A learned potential took the relaxation's first steps, and DFT finished it. No distortion of lower symmetry was looked for, except any that an order of spins or orbitals brings, so the crystal may be unstable against one.", "The hull is built from a list of measured and predicted phases of these elements, in the same method. Most of those were relaxed by a learned potential and then loosely by DFT, which in a few left the potential's cell as it was.", "The energies of the metals with a U, and of O₂, F₂ and Cl₂, each have a shift that is fitted to measured formation enthalpies.", "In our tests on fluorides of Cr and Co, the method favoured the metal's higher valence by about 0.2 eV per metal atom, which bears on the energy above the hull.", "The formation energy is relative to bcc K, V's fitted energy and F₂'s fitted energy.", "Its gap is called direct or indirect in the zone of the magnetic cell, which is twice as large as the crystal's primitive cell and folds its bands.", "In our tests on five chlorides and bromides, the gap in r²SCAN with a U was up to 1.5 eV too narrow. We have tested no fluoride, whose gap may be several eV too narrow.", "r²SCAN+U can choose the wrong magnetic order, or give one to a crystal that really has none."], "values": {"formation_energy_eV_per_atom": -3.074, "energy_above_hull_meV_per_atom": 0, "band_gap_eV": 2.79, "gap_is_direct": false, "least_direct_gap_eV": 2.96, "density_g_per_cm3": 3.45, "volume_Å3_per_atom": 14.17, "magnetic_order": "antiferromagnetic", "kind_of_order_is_decided_in_this_method": true, "net_moment_μB_per_formula_unit": 0.0, "dimensions_of_bonding": 3, "is_polar": false, "nearest_neighbours_Å": {"V–F": 2.07, "K–F": 2.93}, "neighbours": {"K": "12 F at 2.93 Å [KF₁₂ cuboctahedron]", "V": "6 F at 2.07 Å [VF₆ octahedron]", "F": "2 V at 2.07 Å (180° apart) and 4 K at 2.93 Å"}, "shortest_distances_of_other_pairs_Å": {"K–V": 3.58}, "lowest_mixture_of_other_formulas": [{"formula": "K4V3F10", "space_group": "I4/mmm", "share_of_atoms": 0.85, "formation_energy_eV_per_atom": -3.061, "structure_is_from": "Alexandria"}, {"formula": "VF2", "space_group": "P4_2/mnm", "share_of_atoms": 0.15, "formation_energy_eV_per_atom": -2.998, "structure_is_from": "the Materials Project"}], "energy_above_that_mixture_meV_per_atom": -22}, "measured": ["Measured at an unlisted temperature: a = 4.131 Å (Williamson and Boo, Inorganic Chemistry 16, 646, 1977; COD 4344527). The relaxed volume is 0.5% larger.", "Measured: volume 14.10 Å³/atom (diffraction)."], "structure": {"cell": {"a": 4.138}, "sites": [["K", "1a", 0, 0, 0], ["V", "1b", 0.5, 0.5, 0.5], ["F", "3c", 0, 0.5, 0.5]], "relaxed_in": "r²SCAN+U (U = 1 eV on V)", "before_relaxation": {"source": "a measured one from the Crystallography Open Database", "space_group": "Pm-3m", "cell": {"a": 4.131}, "sites": [["K", "1a", 0, 0, 0], ["V", "1b", 0.5, 0.5, 0.5], ["F", "3c", 0, 0.5, 0.5]]}}, "notes_on_the_results": {"notes": ["Through its 6 F, V shares corners with 6 V (V–F–V 180°). That count leaves out K.", "Another structure of this formula, one built by analogy with a form of KMnF₃, in space group Imma, is level with the crystal, and has nearly the same volume.", "The relaxed crystal is itself among the listed phases, one from the Materials Project, and the Materials Project or the COD lists a sample in its space group.", "Occupations of the d shells' natural orbitals, out of 1 for each spin, with U = 1 eV on V: V, majority 1.00 × 3, 0.11 × 2 and minority 0.10 × 2, 0.04 × 3."]}, "run_times": {"relaxation_and_ground_state": ["r²SCAN+U single point, 7 runs (spin-polarised): from 3 s (5 atoms, 128 k-points, light settings) to 9 s (5 atoms, 9×9×9 k-mesh) on 4 vCPUs, summing to 46 s.", "r²SCAN+U relaxation (5 atoms, 128 k-points, spin-polarised, 5 steps): 10 s on 4 vCPUs (Intel Xeon Platinum 8259CL).", "r²SCAN+U single point (5 atoms, 128 k-points, light settings): 3 s on 4 vCPUs (AMD EPYC).", "r²SCAN+U single point with band energies, 2 runs (10 atoms, 7×7×7 k-mesh, spin-polarised): 8 s (bands at 33 k-points) and 9 s (bands at 12 k-points) on 4 vCPUs (Intel Xeon).", "Together these used 5.1 vCPU-minutes."]}}